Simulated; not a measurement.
{"formula": "Pb4GaSb3O13", "space_group": "R3m", "property": "Mössbauer parameters", "of": {"nucleus": "121Sb"}, "method": {"name": "r²SCAN", "program": "dft", "known_error": "In our tests its isomer shifts missed 16 measured ones by 0.5 mm/s on average, and its quadrupole couplings missed 83 measured ones of various elements, three of them Sb's, by 10% in the median."}, "notes": ["The parameters are for atoms at rest. Velocities are for the γ ray of 37.13 keV. The coupling is eQVzz, for the ground level's tabulated quadrupole moment Q of −543 mb (Stone, IAEA, INDC(NDS)-0833, 2021).", "The isomer shift is against InSb, from the density at the nucleus by a straight line that is fitted to the measured shifts of 16 sites. In our tests that line put InSb itself at +0.47 mm/s, and not at zero. How well it ranks similar crystals hasn't been tested.", "Spin–orbit coupling is left out, which can move the gradients at and beside Pb and Sb. In our tests it moved some heavy elements' by next to nothing, and Bi's in Bi₂Se₃ by over half.", "The remaining notes are on the crystal's structure and ground state.", "The gap in r²SCAN is typically 20 to 30% too narrow, by our tests.", "With spin–orbit coupling a gap in r²SCAN is usually too narrow, so it needn't be nearer the real one than the gap without."], "structure": {"cell": {"a": 7.444, "c": 17.982}, "sites": [["Pb", "3a", 0, 0, 0], ["Pb", "9b", 0.1643, 0.8357, 0.8365], ["Ga", "3a", 0, 0, 0.5018], ["Sb", "9b", 0.1662, 0.8338, 0.336], ["O", "3a", 0, 0, 0.1261], ["O", "9b", 0.1306, 0.8694, 0.4415], ["O", "9b", 0.132, 0.868, 0.6928], ["O", "9b", 0.2007, 0.7993, 0.2296], ["O", "9b", 0.203, 0.797, 0.9801]], "relaxed_in": "r²SCAN", "starting_structure": "a calculated one from the Materials Project"}, "values": {"sites": {"Sb": {"isomer_shift_mm_per_s": 8.14, "quadrupole_coupling_mm_per_s": 5.76, "Vzz_1e21_V_per_m2": -13.1, "asymmetry": 0.03, "Vzz_axis": "towards a neighbouring O"}}}, "ground_state": {"method": "r²SCAN", "program": "dft", "energy_above_hull_meV_per_atom": 0, "magnetic_order": "none"}, "notes_on_the_results": {"notes": ["By Löwdin's projections, Sb's valence shell holds 0.99 s and 1.76 p electrons, of which the p orbital along the axis of Vzz holds 0.60 electrons, and the two across it 0.58 each on average. These counts move charge from anions to cations, so they compare only between sites with like neighbours, and to about 0.03 electron. In our tests an imbalance of under 0.2 electron followed the gradient poorly. In a few test crystals an s electron was worth about −19 mm/s of shift, and a p electron +1."]}, "run_times": {"this_property": ["r²SCAN single point with electric field gradients (21 atoms, 5×5×5 k-mesh): 33 s on 4 vCPUs (Intel Xeon).", "r²SCAN single point (21 atoms, 5×5×5 k-mesh): 66 s on 4 vCPUs (Intel Xeon).", "Together these used 6.6 vCPU-minutes."]}}